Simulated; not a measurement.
{"formula": "Cs2NaScSb2", "space_group": "Ibam", "property": "band gap under pressure", "method": {"name": "r²SCAN+rVV10, from cells of slightly less and more volume with the shape and atoms relaxed, at 0 K", "program": "dft", "known_error": "In our tests of r²SCAN on nine mostly stiff crystals without moments, the gap's dE/d ln V was on average 1.0 eV from the measured one and its dE/dP 7 meV per GPa, though a soft crystal's error per GPa can be many times that."}, "notes": ["The slopes leave out spin–orbit coupling, which can change them.", "The remaining notes are on the crystal's structure and ground state.", "The gap in r²SCAN+rVV10 is typically 20 to 30% too narrow, by our tests."], "caution": "Some of these results are doubtful; see the notes after them.", "structure": {"cell": {"a": 7.416, "b": 17.178, "c": 7.292}, "sites": [["Cs", "8j", 0.2182, 0.1788, 0], ["Na", "4a", 0, 0, 0.25], ["Sc", "4b", 0.5, 0, 0.25], ["Sb", "8j", 0.2156, 0.4092, 0]], "relaxed_in": "r²SCAN+rVV10", "starting_structure": "a calculated one from the Alexandria database"}, "values": {"gap_slope_with_pressure_meV_per_GPa": -9.7, "gap_slope_with_log_volume_eV": 0.2, "least_direct_gap_slope_with_log_volume_eV": -0.1, "hydrostatic_bulk_modulus_GPa": 20.3}, "ground_state": {"method": "r²SCAN+rVV10", "program": "dft", "energy_above_hull_meV_per_atom": 0, "band_gap_eV": 1.31, "band_gap_with_spin_orbit_eV": 1.29, "magnetic_order": "none"}, "notes_on_the_results": {"notes": ["With 2% less and more volume (steps of 0.02 in ln V), and the shape and atoms relaxed, the pressure changes by +0.43 and −0.38 GPa, which is a bulk modulus of 20.3 GPa. Each 1% of volume changes a by 0.35%, b by 0.36% and c by 0.29%.", "The r²SCAN+rVV10 gap changes by −5 meV when squeezed and by +3 meV when stretched, so dE/d ln V is 0.20 eV and dE/dP is −9.7 meV per GPa.", "The least direct gap changes by +2 meV when squeezed and by −2 meV when stretched, so its dE/d ln V is −0.10 eV and its dE/dP is 4.8 meV per GPa.", "A slope of under 1 eV in the volume is within the method's error, so even its sign is unsure."]}, "run_times": {"this_property": ["r²SCAN+rVV10 relaxation in a fixed cell, 6 runs (12 atoms, 75 k-points): from 5 s (1 step) to 23 s (4 steps) on 16 vCPUs, summing to 98 s.", "r²SCAN+rVV10 single point with band energies, 3 runs (12 atoms, bands at 26 k-points): from 5 s (24 k-points) to 13 s (3×3×3 k-mesh) on 16 vCPUs, summing to 25 s.", "Together these used 33 vCPU-minutes."]}}